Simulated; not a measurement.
{"formula": "Zn2PN3", "space_group": "Cmc2_1", "property": "Seebeck coefficient against doping and temperature", "of": {"carriers": "electrons"}, "method": {"name": "Boltzmann equation at a constant relaxation time, on HSE06's bands with spin–orbit coupling, as our own script fitted them to its levels and r²SCAN's", "program": "The DFT code and BoltzTraP2 26.3.1", "known_error": "In our only tests with gaps over 1 eV in r²SCAN, on three oxides and TiCoSb, whose gaps reach 2.2 eV, it fell short of all 14 measured coefficients, typically by a third."}, "notes": ["BoltzTraP2 interpolated the bands from 388 k-points that symmetry leaves distinct, and misses further points near the edges by about 1 meV.", "Each mass is that of one parabolic band with as many electrons and the same conductivity or Seebeck coefficient.", "The values without an axis are for grains of all orientations side by side.", "While one sign of carrier conducts, the coefficient depends on how the relaxation time changes with energy, and not on its length. The second set of values has scattering in proportion to the density of states, which in doped crystals missed measurements by more, nearly always falling short, and sometimes had the wrong sign.", "The highest power factor is sought among the dopings of 10¹⁷ to 10²¹ per cm³ that give the coefficient the carriers' own sign, and leave the Fermi level within 0.5 eV of the gap.", "Doping only moves the Fermi level in the static crystal's bands, which is crude at 10²¹ per cm³. Phonon drag and polarons are left out, and whether the crystal can be so doped or so heated isn't calculated.", "The remaining notes are on the crystal's structure and ground state.", "The gap in r²SCAN is typically 20 to 30% too narrow, by our tests."], "caution": "Some of these results are doubtful; see the notes after them.", "structure": {"cell": {"a": 9.329, "b": 5.448, "c": 4.931}, "sites": [["Zn", "8b", 0.1649, 0.1593, 0], ["P", "4a", 0, 0.3401, 0.4871], ["N", "4a", 0, 0.3811, 0.8335], ["N", "8b", 0.1445, 0.1958, 0.4043]], "relaxed_in": "r²SCAN", "starting_structure": "a calculated one from the Materials Project"}, "values": {"net_doping_per_cm3": [1e+18, 1e+19, 1e+20, 1e+21], "seebeck_coefficient_microvolt_per_K": {"300 K": [-356, -171, -49, null], "600 K": [-446, -253, -93, null], "900 K": [-500, -304, -130, null]}, "seebeck_coefficient_with_scattering_by_density_of_states_microvolt_per_K": {"300 K": [-306, -130, -28, null], "600 K": [-396, -206, -58, null], "900 K": [-448, -253, -86, null]}, "seebeck_coefficient_by_axis_microvolt_per_K": {"a": {"300 K": [-356, -171, -48, null], "600 K": [-445, -252, -92, null], "900 K": [-499, -303, -128, null]}, "b": {"300 K": [-356, -171, -49, null], "600 K": [-447, -254, -94, null], "900 K": [-502, -306, -132, null]}, "c": {"300 K": [-355, -170, -48, null], "600 K": [-445, -252, -92, null], "900 K": [-499, -303, -129, null]}}, "conductivity_over_relaxation_time_1e18_per_ohm_m_s": {"300 K": [0.081, 0.8, 7.4, null], "600 K": [0.078, 0.77, 7.2, null], "900 K": [0.075, 0.75, 7.1, null]}, "conductivity_over_relaxation_time_by_axis_1e18_per_ohm_m_s": {"a": {"300 K": [0.071, 0.71, 6.5, null], "600 K": [0.069, 0.68, 6.3, null], "900 K": [0.066, 0.66, 6.2, null]}, "b": {"300 K": [0.083, 0.82, 7.7, null], "600 K": [0.08, 0.8, 7.6, null], "900 K": [0.078, 0.78, 7.4, null]}, "c": {"300 K": [0.088, 0.87, 8.0, null], "600 K": [0.085, 0.84, 7.8, null], "900 K": [0.081, 0.81, 7.6, null]}}, "fermi_level_above_the_conduction_band_bottom_eV": {"300 K": [-0.04, 0.04, 0.22, null], "600 K": [-0.14, -0.01, 0.21, null], "900 K": [-0.26, -0.07, 0.19, null]}, "conductivity_mass_in_electron_masses": {"300 K": [0.35, 0.35, 0.38, null], "600 K": [0.36, 0.36, 0.39, null], "900 K": [0.37, 0.38, 0.4, null]}, "seebeck_mass_in_electron_masses": {"300 K": [0.34, 0.34, 0.35, null], "600 K": [0.35, 0.35, 0.35, null], "900 K": [0.35, 0.35, 0.36, null]}, "highest_power_factor_over_relaxation_time_1e10_W_per_m_K2_s": {"300 K": 2.4, "600 K": 6.6, "900 K": 12}, "doping_at_that_power_factor_per_cm3": {"300 K": 2e+19, "600 K": 5e+19, "900 K": 9e+19}, "seebeck_coefficient_at_that_power_factor_microvolt_per_K": {"300 K": -131, "600 K": -135, "900 K": -137}, "gap_of_these_bands_eV": 4.17}, "ground_state": {"method": "r²SCAN", "program": "dft", "energy_above_hull_meV_per_atom": 0, "magnetic_order": "none"}, "notes_on_the_results": {"notes": ["The bands are r²SCAN's, corrected by a fit to HSE06's own levels at 51 k-points. Near the edges the fit misses a point that is left out of it by about 2 meV, on average.", "The bands have a gap of 4.17 eV, against a gap of 3.12 eV in r²SCAN with spin–orbit coupling.", "Within 0.3 eV of their bottom, the conduction bands have minima at Γ (one valley).", "A null Seebeck coefficient at one doping is where the Fermi level would lie over 0.5 eV beyond the gap, which wasn't calculated."]}, "run_times": {"this_property": ["r²SCAN+SOC single point with band energies, 5 runs (12 atoms, 72 k-points): from 21 s (bands at 12 k-points) to 69 s (bands at 118 k-points) on 16 vCPUs, summing to 3.5 min.", "r²SCAN+SOC single point with band energies (12 atoms, 72 k-points, bands at 6 k-points): 51 s on 4 vCPUs (Intel Xeon).", "Gaussian-process model of a hybrid's correction to the bands, 3 runs: 2 to 3 s each on 4 vCPUs (AMD EPYC), summing to 8 s.", "HSE06+SOC single point with band energies, 2 runs (12 atoms, 36 k-points, light settings): 6.8 min (bands at 17 k-points) and 7.0 min (bands at 22 k-points) on 16 vCPUs (Intel Xeon).", "BoltzTraP2, band interpolation and Boltzmann transport (12 atoms, 10 bands, 388 irreducible k-points): 9 s on 4 vCPUs (AMD EPYC).", "BoltzTraP2, band interpolation and search for valleys (12 atoms, 10 bands, 388 irreducible k-points): 6 s on 4 vCPUs (AMD EPYC).", "Together these used 4.7 vCPU-hours."]}}